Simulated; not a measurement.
{"series": "Binding of C₃H₄N₂, to give Au(I) with n × imidazole, at a net charge of +1", "what_changes": "the number of ligands, n", "about": "These values are gathered from the members' own records, and the series may have further members that aren't given here. A pair of members is compared in the methods that have both. The methods disagree on it if two put it in opposite orders, each by more than any stated margin, and it's otherwise too close to tell if one is within that margin. Signs are counted likewise. A percentage is null where the mean size is within the margin. Agreement between methods doesn't show that they're right.", "quantities": [{"quantity": "log₁₀ K of binding, with 12 outer waters", "methods_and_checks": ["Single points in def2-TZVPD and SMD water, with any CCSD(T) in a local approximation (DLPNO) and near its basis limit, on B3LYP-D4's structures and vibrations of the lowest forms that a learned potential proposed, at 25 °C. Any CCSD(T) has ωB97M-V's outer waters. All methods share their arrangements, which scatter by about 6 kJ/mol a solute, so small differences between members may be chance. Against 553 binding constants that were measured, or follow from measured constants, ωB97M-V's values with 12 outer waters were 2.5 powers of ten off on average (50% of their mean size), with a mean error of +1.8. The other methods' average misses were: PBE0-D3(BJ) 3.3, r²SCAN-D4 2.9, CCSD(T) 2.5 (on 131). Between like-charged cases that differ only in the ion or the ligand, the 2741 changes were off by 67% of their measured mean size, and 92% of the 1754 of a power of ten or more had the right sign. Within one oxidation state, the 2708 changes were off by 67% of their measured mean size, and 92% of the 1736 of a power of ten or more had the right sign. The check of ωB97M-V, whose marks were 2 powers of ten, 50% and 85%, was missed."], "members": [{"member": "n = 1", "note": "[Au(H₂O)₂]⁺ + C₃H₄N₂ ⇌ [Au(C₃H₄N₂)(H₂O)]⁺ + H₂O.", "ωB97M-V": 9.4, "PBE0-D3(BJ)": 9.3, "r²SCAN-D4": 8.7, "CCSD(T)": 11.1}, {"member": "n = 2", "note": "[Au(C₃H₄N₂)(H₂O)]⁺ + C₃H₄N₂ ⇌ [Au(C₃H₄N₂)₂]⁺ + H₂O.", "ωB97M-V": 10.0, "PBE0-D3(BJ)": 10.6, "r²SCAN-D4": 10.4, "CCSD(T)": 11.4}], "agreement": {"margin": 0.5, "all methods": {"on_each_member's_sign": {"agree": 2, "disagree": 0}, "on_each_pair's_order": {"agree": 0, "disagree": 0, "too_close_to_tell": 1}}, "PBE0-D3(BJ) against ωB97M-V": {"on_each_member's_sign": {"agree": 2, "disagree": 0}, "on_each_pair's_order": {"agree": 1, "disagree": 0}, "mean_difference": 0.25, "mean_absolute_difference_as_percent_of_the_mean_size": 3.6, "mean_absolute_difference_in_changes_between_members_as_percent_of_their_mean_size": 116.7}, "r²SCAN-D4 against ωB97M-V": {"on_each_member's_sign": {"agree": 2, "disagree": 0}, "on_each_pair's_order": {"agree": 1, "disagree": 0}, "mean_difference": -0.15, "mean_absolute_difference_as_percent_of_the_mean_size": 5.7, "mean_absolute_difference_in_changes_between_members_as_percent_of_their_mean_size": 183.3}, "CCSD(T) against ωB97M-V": {"on_each_member's_sign": {"agree": 2, "disagree": 0}, "on_each_pair's_order": {"agree": 0, "disagree": 0, "too_close_to_tell": 1}, "mean_difference": 1.55, "mean_absolute_difference_as_percent_of_the_mean_size": 16.0, "mean_absolute_difference_in_changes_between_members_as_percent_of_their_mean_size": 50.0}}}, {"quantity": "log₁₀ K of binding, with no outer waters", "methods_and_checks": ["Single points in def2-TZVPD and SMD water, with any CCSD(T) in a local approximation (DLPNO) and near its basis limit, on B3LYP-D4's structures and vibrations of the lowest forms that a learned potential proposed, at 25 °C. Each species' form was chosen by ωB97M-V, allowing for outer waters, and so needn't be its lowest without them, or in another method. Against 553 binding constants that were measured, or follow from measured constants, ωB97M-V's values with no outer waters were 9.3 powers of ten off on average (185% of their mean size), with a mean error of +9.3. The other methods' average misses were: PBE0-D3(BJ) 10.0, r²SCAN-D4 10.1, LC-ωPBE-D3(BJ) 10.4, CCSD(T) 9.1 (on 188). Between like-charged cases that differ only in the ion or the ligand, the 2741 changes were off by 121% of their measured mean size, and 93% of the 1754 of a power of ten or more had the right sign. Within one oxidation state, the 2708 changes were off by 120% of their measured mean size, and 93% of the 1736 of a power of ten or more had the right sign. The check of ωB97M-V, whose marks were 2 powers of ten, 50% and 85%, was missed."], "members": [{"member": "n = 1", "note": "[Au(H₂O)₂]⁺ + C₃H₄N₂ ⇌ [Au(C₃H₄N₂)(H₂O)]⁺ + H₂O.", "ωB97M-V": 13.2, "PBE0-D3(BJ)": 14.9, "r²SCAN-D4": 14.8, "LC-ωPBE-D3(BJ)": 14.7, "CCSD(T)": 14.9}, {"member": "n = 2", "note": "[Au(C₃H₄N₂)(H₂O)]⁺ + C₃H₄N₂ ⇌ [Au(C₃H₄N₂)₂]⁺ + H₂O.", "ωB97M-V": 10.8, "PBE0-D3(BJ)": 12.1, "r²SCAN-D4": 11.8, "LC-ωPBE-D3(BJ)": 12.3, "CCSD(T)": 12.3}], "agreement": {"margin": 0.5, "all methods": {"on_each_member's_sign": {"agree": 2, "disagree": 0}, "on_each_pair's_order": {"agree": 1, "disagree": 0}}, "PBE0-D3(BJ) against ωB97M-V": {"on_each_member's_sign": {"agree": 2, "disagree": 0}, "on_each_pair's_order": {"agree": 1, "disagree": 0}, "mean_difference": 1.5, "mean_absolute_difference_as_percent_of_the_mean_size": 12.5, "mean_absolute_difference_in_changes_between_members_as_percent_of_their_mean_size": 16.7}, "r²SCAN-D4 against ωB97M-V": {"on_each_member's_sign": {"agree": 2, "disagree": 0}, "on_each_pair's_order": {"agree": 1, "disagree": 0}, "mean_difference": 1.3, "mean_absolute_difference_as_percent_of_the_mean_size": 10.8, "mean_absolute_difference_in_changes_between_members_as_percent_of_their_mean_size": 25.0}, "LC-ωPBE-D3(BJ) against ωB97M-V": {"on_each_member's_sign": {"agree": 2, "disagree": 0}, "on_each_pair's_order": {"agree": 1, "disagree": 0}, "mean_difference": 1.5, "mean_absolute_difference_as_percent_of_the_mean_size": 12.5, "mean_absolute_difference_in_changes_between_members_as_percent_of_their_mean_size": 0.0}, "CCSD(T) against ωB97M-V": {"on_each_member's_sign": {"agree": 2, "disagree": 0}, "on_each_pair's_order": {"agree": 1, "disagree": 0}, "mean_difference": 1.6, "mean_absolute_difference_as_percent_of_the_mean_size": 13.3, "mean_absolute_difference_in_changes_between_members_as_percent_of_their_mean_size": 8.3}}}, {"quantity": "the product's shortest bond from the centre to that ligand, in Å", "methods_and_checks": ["B3LYP-D4 in C-PCM water, with no outer waters. Each species' form was chosen by ωB97M-V, allowing for outer waters, and so needn't be its lowest without them, or in another method."], "members": [{"member": "n = 1", "note": "In [Au(C₃H₄N₂)(H₂O)]⁺.", "B3LYP-D4": 2.007}, {"member": "n = 2", "note": "In [Au(C₃H₄N₂)₂]⁺.", "B3LYP-D4": 2.03}]}]}